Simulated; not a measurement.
{"formula": "Cs2Sc2PaTe6", "space_group": "C2/m", "property": "band gap", "method": {"name": "HSE06, without phonons or spin–orbit coupling", "program": "dft", "known_error": "We have no test on such magnets, and in our tests on four magnetic dioxides of actinides HSE06 missed the measured gap by 0.3 eV on average."}, "notes": ["The least direct gap is taken within one spin.", "Spin–orbit coupling, which is left out, splits a partly filled f shell, and may change this gap markedly.", "Coordinates of k are in the reciprocal axes of the conventional cell.", "The remaining notes are on the crystal's structure and ground state.", "Few compounds of Pa have been made, so a missing competing phase is likelier than usual.", "A partly filled 5f shell has several states in r²SCAN, and a calculation can end in one that is up to 0.1 eV per atom above the lowest, with another gap and another ranking of the magnetic orders.", "r²SCAN+rVV10 can choose the wrong magnetic order, or give one to a crystal that really has none."], "caution": "The crystal's structure or ground state is in some doubt; see the notes after the results.", "structure": {"cell": {"a": 7.429, "b": 12.929, "c": 9.363, "beta": 104.87}, "sites": [["Cs", "4g", 0, 0.1626, 0], ["Sc", "4h", 0, 0.3326, 0.5], ["Pa", "2c", 0, 0, 0.5], ["Te", "4i", 0.2892, 0, 0.3142], ["Te", "8j", 0.2343, 0.172, 0.6857]], "relaxed_in": "r²SCAN+rVV10", "starting_structure": "a calculated one from the Alexandria database"}, "values": {"band_gap_eV": 1.69, "gap_type": "between opposite spins", "valence_top_at": "Γ", "conduction_bottom_at": "zone-boundary point k = (0.5, 0.5, −0.5)", "least_direct_gap_eV": 2.03, "least_direct_gap_at": "zone-boundary point k = (0.5, 0.5, −0.5)", "band_gap_with_spin_orbit_eV": null}, "ground_state": {"method": "r²SCAN+rVV10", "program": "dft", "energy_above_hull_meV_per_atom": 7, "band_gap_eV": 0.55, "band_gap_with_spin_orbit_eV": 0.38, "magnetic_order": "ferromagnetic", "kind_of_order_is_decided_in_this_method": false}, "notes_on_the_results": {"notes": ["The valence top is in the minority spin, and the conduction bottom in the other.", "HSE06 with spin–orbit coupling isn't set up here for magnets. The change that the coupling makes in r²SCAN+rVV10 would leave a gap of 1.52 eV, but what it does to this partly filled shell there needn't hold in HSE06.", "The remaining notes are on the crystal's structure and ground state.", "The ground state's moments on protactinium are the spins alone, without the orbital moments that spin–orbit coupling brings. The real moments on protactinium, and their order, may be quite different, or they may vanish.", "The magnetic order is undecided, since the lowest states are too close to rank with confidence."]}, "run_times": {"this_property": ["HSE06 single point with band energies, 2 runs (11 atoms, 18 k-points, bands at 5 k-points, spin-polarised): 6.1 to 11 min each on 16 vCPUs (Intel Xeon).", "PBEsol+U single point, 2 runs (11 atoms, 8 k-points, spin-polarised): 19 to 91 s each on 4 vCPUs (Intel Xeon).", "PBEsol+U search for the lowest filling of the orbitals (11 atoms, 8 k-points, spin-polarised, light settings): 3.0 min on 4 vCPUs (Intel Xeon).", "Together these used 4.9 vCPU-hours."]}}